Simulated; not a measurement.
{"property": "binding energies and charge levels of a defect pair", "host": "wurtzite GaN", "formula": "GaN", "space_group": "P6_3mc", "defect": "Si on a site of Ga next to Sn on a site of Ga", "symbol": "Si_Ga–Sn_Ga", "method": "The defects' values and the gaps are calculated by DFT, and not measured. The main ones are the hybrid HSE06's, with r²SCAN's beside them where those were obtained. The program is the DFT code, a plane-wave PAW code, at 420 eV, with one mean-value k-point in each supercell. In every functional the cell is held at r²SCAN's lattice, and the host's sites and the distances between them are r²SCAN's. At each charge r²SCAN relaxed many starts in the small cell (sites, bonds made or broken, spins and random moves), and the best of those in the main cell. HSE06 then relaxed the best few at the charges that might be stable, with further starts where a carrier might settle on one atom. Charged cells have Kumagai and Oba's correction (Phys. Rev. B 89, 195205), by our own code, with the static permittivity. Band edges are the perfect crystal's in the same functional, a hybrid's from a coarse mesh plus r²SCAN's change to a fine one, and they aren't shifted to the measured gap. As a check of the size, r²SCAN's lowest structures were relaxed again in the large cell. There is no spin–orbit coupling, dispersion term or vibrational energy. Each run's spin is collinear and fixed. Open shells with no net spin were tried only on dangling bonds in a covalent crystal, or where some moments had turned over by themselves. Holes on separate anions were mostly tried only with parallel spins, so their net spin is undecided.", "known_error": "Against 60 measured levels of pairs, most of them in Si and none a deep one in an oxide, this method's HSE06 missed by 0.09 eV on average and by at most 0.42, so close levels or spins may be in the wrong order, and 14 of the 60 came out metastable or at or beyond a band's edge. Against 18 measured binding energies HSE06 missed by 0.21 eV on average and by at most 0.74, nearly always binding too strongly. Other functionals' values weren't checked against measurements. Levels in wide-gap oxides and nitrides are probably less sure, since they move with the share of exact exchange. The large cell moved about 95% of r²SCAN's levels and bindings by 0.09 eV or less, though it tends to move a layered host's further. Searching 61 defects again, with three times the random moves, found a lower state in HSE06 for 5 of them, by 0.2 to 0.5 eV, and at 7 of 183 stable charges.", "definitions": "The two parts are nearest neighbours of their kinds of site, and an interstitial lies beside its partner or on an atom beside it. A binding energy is the separate parts' energy less the pair's, so it's positive where they attract. At a fixed charge the parts share it in the cheapest way that their counted states allow, which may leave a hole (h⁺) or an electron (e⁻) to the crystal. At a given Fermi level each has its own stable charge, and electrons come and go at that level. A neutral defect is the lowest of its neutral state and its charged ones with their carriers given to the crystal, at the band's edge or self-trapped. Each charge has the lowest sites, shape and spin that were found for it, so a level may join states on unlike sites. Levels are thermodynamic. Stable charges, structures and unlabelled values are HSE06's. A level at or just beyond an edge is of a localised state, and may lie inside the real gap, above all where HSE06's is too narrow. Another functional's values are for the same charges, from its own valence band, and may lie outside its own gap. They're left out where no such state was obtained in it, or its lowest isn't counted. A state isn't counted if a carrier has over 30% of its weight spread on the far half of the atoms, so shallow, hydrogen-like levels are missing, and such a donor or acceptor shows as charged across the gap. Nor is one in which the host breaks down at an extreme charge, by joining its anions with more holes than the parts bring or by further atoms leaving their sites, though most that have a milder charge's shape do count, as do most pairs with v_O at +2. Such states weren't searched in full. A state's energy is its cell's less the perfect cell's, with its electrons exchanged at the valence band's top and no reservoir for its atoms. Its nearest atoms are in Å from its middle. An atom's moment is the spin in its share of the cell, which can be a neighbour's dangling bond's. A small v is a vacancy.", "notes_with_values_in_HSE06_unless_they_name_another_method": [], "band_gap_eV": {"HSE06": 3.2, "r2SCAN": 2.35}, "binding_energies": {"at_fixed_charge": [{"reaction": "Si_Ga(+1) + Sn_Ga(+1) → Si_Ga–Sn_Ga(+2)", "binding_eV": {"HSE06": -0.42, "r2SCAN": -0.42, "r2SCAN_in_the_large_cell": -0.43}}], "by_fermi_level_in_HSE06": [{"fermi_level": "the valence band's top", "reaction": "Si_Ga(+1) + Sn_Ga(+1) → Si_Ga–Sn_Ga(+2)", "binding_eV": {"HSE06": -0.42}}, {"fermi_level": "mid-gap", "reaction": "Si_Ga(+1) + Sn_Ga(+1) → Si_Ga–Sn_Ga(+2)", "binding_eV": {"HSE06": -0.42}}, {"fermi_level": "the conduction band's bottom", "reaction": "Si_Ga(+1) + Sn_Ga(+1) → Si_Ga–Sn_Ga(+2)", "binding_eV": {"HSE06": -0.42}}], "between_neutral_defects_in_HSE06": {"binding_eV": {"HSE06": -0.42}, "with_their_carriers_in_the_crystal": ["Si_Ga–Sn_Ga(+2)", "Si_Ga(+1)", "Sn_Ga(+1)"]}, "further_apart_in_r2SCAN": {"charge": 2, "about": "Some pairings beyond nearest neighbours, on the nearest pair's kinds of site, each relaxed once at its spin, with no search. A negative energy means that it's bound more strongly.", "pairings": [{"sites_apart_Å": 4.5, "energy_above_the_nearest_pair_eV": {"r2SCAN": -0.11}}]}}, "stable_charges_in_HSE06": [2], "charge_transition_levels": [], "levels_at_or_just_beyond_an_edge_in_HSE06": [{"transition": "(+2/0)", "above_valence_band_eV": {"HSE06": 3.21, "r2SCAN": 2.6, "r2SCAN_in_the_large_cell": 2.59}, "below_conduction_band_in_HSE06_eV": -0.01}], "parts_alone": {"Si_Ga": {"stable_charges_in_HSE06": [1], "charge_transition_levels": []}, "Sn_Ga": {"stable_charges_in_HSE06": [1], "charge_transition_levels": []}}, "states": [{"method": "HSE06", "charge": 2, "stable_for_fermi_levels_eV": [0.0, 3.2], "net_spin_μB": 0, "structure": "One Si lies on a 4-fold site of Ga, with 4 N at 1.76 to 1.80 Å. One Sn lies on a 4-fold site of Ga, with 4 N at 2.03 to 2.08 Å. Those two atoms are 3.21 Å apart.", "energy_eV": {"HSE06": 899.242}, "of_which_Kumagai_Oba_correction_eV": 0.756, "nearest_atoms": ["Si 0.80 1.39 0.01", "Sn -0.80 -1.39 -0.01", "N 0.78 3.05 -0.58", "N 2.23 0.52 -0.58", "N 0.77 1.36 1.79", "N -0.68 0.59 -0.61", "N 0.85 -2.36 -0.67", "N -2.47 -2.34 -0.67", "N -0.81 -1.39 2.03"]}, {"method": "HSE06", "charge": 1, "stable_for_fermi_levels_eV": null, "net_spin_μB": 1, "structure": "One Sn lies on a 4-fold site of Ga, with 4 N at 2.09 to 2.20 Å. One Si lies on a 4-fold site of Ga, with 4 N at 1.75 to 1.80 Å. Those two atoms are 3.27 Å apart. Its largest moments, in μB, are 0.24 on Sn, 0.17 on N and 0.16 on N.", "energy_eV": {"HSE06": 902.448}, "of_which_Kumagai_Oba_correction_eV": 0.229}, {"method": "HSE06", "charge": 0, "stable_for_fermi_levels_eV": null, "net_spin_μB": 0, "structure": "One Sn lies on a 4-fold site of Ga, with 4 N at 2.15 to 2.60 Å. One Si lies on a 4-fold site of Ga, with 4 N at 1.67 to 1.83 Å. Those two atoms are 3.34 Å apart.", "energy_eV": {"HSE06": 905.652}, "of_which_Kumagai_Oba_correction_eV": 0}], "search": {"charges_tried": [-2, -1, 0, 1, 2, 3, 4], "r2SCAN_relaxations_in_the_small_cell": 377, "r2SCAN_relaxations_in_the_main_cell": 21, "HSE06_relaxations": 5}, "host_crystal": {"lattice": "relaxed in r²SCAN", "primitive_cell_Å": ["3.1830 0.0000 0.0000", "-1.5915 2.7566 0.0000", "0.0000 0.0000 5.1833"], "atoms_Å": ["Ga 0.0000 1.8377 0.0001", "Ga 1.5915 0.9189 2.5917", "N 0.0000 1.8377 1.9530", "N 1.5915 0.9189 4.5447"], "static_permittivity_in_r2SCAN_xx_yy_zz": [9.6, 9.6, 10.6], "supercells": {"small": {"atoms": 72, "nearest_image_Å": 9.9}, "main": {"atoms": 156, "nearest_image_Å": 12.6, "matrix": [[3, -1, 1], [-2, -3, 2], [1, -2, -2]], "k_point": [0.23, 0.27, 0.25]}, "large": {"atoms": 312, "nearest_image_Å": 16.4}}}, "run_times": ["search of many r²SCAN relaxations, four at a time, in the small cell, 11 runs (72 atoms): 491 to 1,817 s each on 16 vCPUs (AMD EPYC, Intel Xeon).", "r²SCAN relaxation, in the main cell, 26 runs: 48 to 371 s each on 8 vCPUs (AMD EPYC).", "HSE06 band edges, in the primitive cell (4 atoms): 11 s on 32 vCPUs (AMD EPYC).", "r²SCAN band edges, in the primitive cell, 2 runs (4 atoms): 6 to 9 s each on 32 vCPUs (AMD EPYC).", "HSE06 relaxation, in the main cell, 6 runs: 6 to 13 s each on one H100.", "r²SCAN relaxation, in the large cell: 58 s on 32 vCPUs (AMD EPYC).", "r²SCAN relaxation, in the large cell, 3 runs: 5 to 9 s each on one H100."]}